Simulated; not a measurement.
{"formula": "Rb4Th2(P2Se6)3", "space_group": "P-1", "property": "point defect", "of": {"defect": "interstitial H"}, "method": {"name": "HSE06 supercell at one k-point, with the atoms held where r²SCAN+rVV10 left them after a search in PBEsol, and corrected for its size", "program": "VASP 6.6.1, with our DFT code for the band gap and the permittivities, and pydefect 0.10.1 for the correction", "known_error": "Hydrogen's levels were 0.09 eV from measured ones on average in eight semiconductors."}, "notes": ["Charges from +1 to −1 were calculated, in a supercell of 60 atoms whose images lie 10.3 Å apart. There, at one mean-value k-point, away from Γ, VASP relaxed 15 defect structures with PBEsol, and then, with r²SCAN+rVV10, the best at each charge that the defect held. A relaxation stops, often at its first step in the second functional, once it is predicted to gain under 4 meV more in the first or 8 meV in the second, and that gain is counted. One that runs out of steps may have up to 50 meV left. The size correction (after Kumagai and Oba) uses a static permittivity of 9.2 to 11.9 by axis.", "VASP then ran HSE06 on four of the defect's structures and on the perfect cell, with the atoms held. Those are the states that were stable in r²SCAN or might become so, and the hybrid hasn't tested any other charge. The valence-band top is the perfect cell's highest level, moved by r²SCAN's step from its k-point to the true top, and the gap of 2.3 eV is HSE06's by our DFT code. These values leave out spin–orbit coupling, which hardly changes the ground state's gap.", "Only its likeliest places were calculated, so a lower one may have been missed. Only the nearest neighbours are listed, so longer bonds may be left out.", "The remaining notes are on the crystal's structure and ground state.", "A measured crystal that otherwise matches it is reported with a distortion to a lower symmetry, which the calculated one lacks.", "The gap in r²SCAN+rVV10 is typically 20 to 30% too narrow, by our tests."], "caution": "Some of these results are doubtful; see the notes after them.", "structure": {"cell": {"a": 10.3, "b": 10.546, "c": 16.693, "alpha": 90.4, "beta": 107.74, "gamma": 91.85}, "sites": [["Rb", "2i", 0.0239, 0.2521, 0.0321], ["Rb", "2i", 0.2585, 0.3186, 0.3705], ["Rb", "2i", 0.296, 0.8296, 0.6522], ["Rb", "2i", 0.4541, 0.7394, 0.9597], ["Th", "2i", 0.1948, 0.7755, 0.2784], ["Th", "2i", 0.2266, 0.2813, 0.6705], ["P", "2i", 0.0444, 0.9579, 0.7739], ["P", "2i", 0.0704, 0.5764, 0.4906], ["P", "2i", 0.2154, 0.085, 0.8512], ["P", "2i", 0.2739, 0.5695, 0.1218], ["P", "2i", 0.4599, 0.4948, 0.2152], ["P", "2i", 0.4911, 0.9285, 0.4466], ["Se", "2i", 0.0053, 0.9419, 0.351], ["Se", "2i", 0.0126, 0.2454, 0.4858], ["Se", "2i", 0.0313, 0.5647, 0.3518], ["Se", "2i", 0.0996, 0.7644, 0.7789], ["Se", "2i", 0.1105, 0.2711, 0.8271], ["Se", "2i", 0.1139, 0.0019, 0.1673], ["Se", "2i", 0.1237, 0.5171, 0.1871], ["Se", "2i", 0.2448, 0.4886, 0.0001], ["Se", "2i", 0.2734, 0.0296, 0.9793], ["Se", "2i", 0.2725, 0.5155, 0.5657], ["Se", "2i", 0.2945, 0.1129, 0.5379], ["Se", "2i", 0.2959, 0.7768, 0.1279], ["Se", "2i", 0.3574, 0.4507, 0.8195], ["Se", "2i", 0.3692, 0.7668, 0.4687], ["Se", "2i", 0.3741, 0.0831, 0.7886], ["Se", "2i", 0.3789, 0.0112, 0.3269], ["Se", "2i", 0.4181, 0.2947, 0.2186], ["Se", "2i", 0.468, 0.6175, 0.3277]], "relaxed_in": "r²SCAN+rVV10", "starting_structure": "a measured one from the Crystallography Open Database"}, "values": {"host_band_gap_eV": 2.33, "stable_charges": [1, -1], "transition_levels": [{"charges": "+1/-1", "above_valence_band_eV": 1.39, "below_conduction_band_eV": 0.94}]}, "ground_state": {"method": "r²SCAN+rVV10", "program": "our DFT code", "energy_above_hull_meV_per_atom": 0, "magnetic_order": "none"}, "notes_on_the_results": {"notes": ["As the Fermi level rises through the gap, the defect's charge goes from +1 to −1. (+1/−1) lies 1.39 eV above the valence-band top and 0.94 eV below the conduction-band bottom. It takes more than one electron at once (negative U), and there the charge 0 lies 0.25 eV higher.", "Counting from the valence-band top, the study from r²SCAN+rVV10's energies, in the same gap, has (+1/−1) at 1.31 eV.", "At a charge of +1, it has 1 Se at 1.54 Å. At a charge of −1, it has 1 P at 1.42 Å.", "Much of the conduction-band bottom lies on Th, whose 5f levels r²SCAN+rVV10 misplaces, so the defect's levels are less sure than usual.", "The remaining notes are on the crystal's structure and ground state.", "The crystal's relaxation began in space group P1 with 60 atoms in the primitive cell, and ended within 0.03 Å of the higher symmetry of space group P-1."]}, "run_times": {"this_property": ["Our DFT code, r²SCAN single point (60 atoms, 9 k-points): 5 s on one H100 GPU.", "Our DFT code, r²SCAN single point (60 atoms, 24 k-points): 73 s on 16 vCPUs (Intel Xeon).", "Our DFT code, r²SCAN single point with band energies, 4 runs (60 atoms): from 32 s (12 k-points, bands at 4 k-points) to 3.4 min (9 k-points, bands at 15 k-points) on 16 vCPUs (AMD EPYC), summing to 7.5 min.", "Our DFT code, HSE06 single point with band energies (60 atoms, 4 k-points, bands at 3 k-points): 37 min on 32 vCPUs (AMD EPYC).", "Our DFT code, r²SCAN DFPT Γ-point phonons, permittivity and Born charges with their ground state (60 atoms, 12 k-points, further k-points of its own for the field's response): 35 s on one H100 GPU.", "pydefect, finite-size charge corrections, 32 runs: 2 to 5 s each on 4 vCPUs, summing to 89 s.", "Its runs, timed or not, include those on the perfect crystal, and the semilocal search for the defect's structures."]}}